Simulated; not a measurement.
{"formula": "Sr2HfS4", "space_group": "Pbam", "property": "Seebeck coefficient against doping and temperature", "of": {"carriers": "holes"}, "method": {"name": "Boltzmann equation at a constant relaxation time, on HSE06's bands with spin–orbit coupling, as our own script fitted them to its levels and r²SCAN's", "program": "The DFT code and BoltzTraP2 26.3.1", "known_error": "In our only tests with gaps over 1 eV in r²SCAN, on three oxides and TiCoSb, whose gaps reach 2.2 eV, it fell short of all 14 measured coefficients, typically by a third. Our checks add no k-points between the lines that a note describes, so a value can occasionally be off by several times what they show, above all where many bands cross near an edge, as in a supercell."}, "notes": ["Each mass is that of one parabolic band with as many holes and the same conductivity or Seebeck coefficient.", "The values without an axis are for grains of all orientations side by side.", "While one sign of carrier conducts, the coefficient depends on how the relaxation time changes with energy, and not on its length. The second set of values has scattering in proportion to the density of states, which in doped crystals missed measurements by more, nearly always falling short, and sometimes had the wrong sign.", "Doping only moves the Fermi level in the static crystal's bands, which is crude at 10²¹ per cm³. Phonon drag and polarons are left out, and whether the crystal can be so doped or so heated isn't calculated.", "The remaining notes are on the crystal's structure and ground state.", "The gap in r²SCAN+rVV10 is typically 20 to 30% too narrow, by our tests."], "structure": {"cell": {"a": 7.314, "b": 11.854, "c": 3.977}, "sites": [["Sr", "4g", 0.089, 0.3194, 0], ["Hf", "2b", 0, 0, 0.5], ["S", "4g", 0.2208, 0.0505, 0], ["S", "4h", 0.1231, 0.8033, 0.5]], "relaxed_in": "r²SCAN+rVV10", "starting_structure": "a calculated one from the Alexandria database"}, "values": {"net_doping_per_cm3": [1e+18, 1e+19, 1e+20, 1e+21], "seebeck_coefficient_microvolt_per_K": {"300 K": [458, 266, 113, 43], "600 K": [576, 380, 201, 81], "900 K": [651, 453, 265, 116]}, "seebeck_coefficient_with_scattering_by_density_of_states_microvolt_per_K": {"300 K": [393, 201, 55, 6], "600 K": [493, 297, 120, 18], "900 K": [558, 361, 173, 36]}, "seebeck_coefficient_by_axis_microvolt_per_K": {"a": {"300 K": [471, 279, 126, 36], "600 K": [589, 393, 210, 73], "900 K": [657, 459, 268, 114]}, "b": {"300 K": [450, 258, 105, 45], "600 K": [567, 371, 194, 82], "900 K": [643, 445, 258, 109]}, "c": {"300 K": [464, 272, 117, 45], "600 K": [581, 385, 205, 85], "900 K": [657, 459, 270, 124]}}, "conductivity_over_relaxation_time_1e18_per_ohm_m_s": {"300 K": [0.036, 0.36, 3.0, 21], "600 K": [0.029, 0.29, 2.7, 20], "900 K": [0.025, 0.24, 2.3, 18]}, "conductivity_over_relaxation_time_by_axis_1e18_per_ohm_m_s": {"a": {"300 K": [0.018, 0.18, 1.7, 13], "600 K": [0.017, 0.17, 1.6, 12], "900 K": [0.015, 0.15, 1.4, 11]}, "b": {"300 K": [0.052, 0.5, 4.0, 26], "600 K": [0.039, 0.38, 3.4, 24], "900 K": [0.031, 0.31, 2.9, 22]}, "c": {"300 K": [0.039, 0.38, 3.4, 24], "600 K": [0.033, 0.32, 3.0, 23], "900 K": [0.028, 0.28, 2.7, 21]}}, "fermi_level_below_the_valence_band_top_eV": {"300 K": [-0.07, -0.01, 0.08, 0.29], "600 K": [-0.21, -0.09, 0.05, 0.27], "900 K": [-0.38, -0.2, -0.01, 0.24]}, "conductivity_mass_in_electron_masses": {"300 K": [0.77, 0.79, 0.93, 1.3], "600 K": [0.96, 0.97, 1.0, 1.4], "900 K": [1.1, 1.2, 1.2, 1.6]}, "seebeck_mass_in_electron_masses": {"300 K": [0.76, 0.78, 0.9, 1.5], "600 K": [0.95, 0.96, 1.0, 1.4], "900 K": [1.1, 1.1, 1.2, 1.4]}, "highest_power_factor_over_relaxation_time_1e10_W_per_m_K2_s": {"300 K": 4.4, "600 K": 14, "900 K": 25}, "doping_at_that_power_factor_per_cm3": {"300 K": 7e+20, "600 K": 6e+20, "900 K": 7e+20}, "seebeck_coefficient_at_that_power_factor_microvolt_per_K": {"300 K": 51, "600 K": 104, "900 K": 135}, "with_a_coefficient_of_at_least_100_microvolt_per_K": {"highest_power_factor_over_relaxation_time_1e10_W_per_m_K2_s": {"300 K": 3.9}, "doping_at_that_power_factor_per_cm3": {"300 K": 1e+20}, "seebeck_coefficient_at_that_power_factor_microvolt_per_K": {"300 K": 103}}, "gap_of_these_bands_eV": 2.38}, "ground_state": {"method": "r²SCAN+rVV10", "program": "dft", "energy_above_hull_meV_per_atom": 30, "magnetic_order": "none"}, "notes_on_the_results": {"notes": ["The bands are r²SCAN's, corrected by a fit to HSE06's own levels at 38 k-points. Near the edges the fit misses a point that is left out of it by about 3 meV, on average.", "The bands have a gap of 2.38 eV, against a gap of 1.82 eV in r²SCAN with spin–orbit coupling.", "Within 0.3 eV of their top, the valence bands have maxima at Γ (one valley).", "The sums count the calculated bands' states within 1.2 eV of the band edges, with BoltzTraP2's limit on the Fermi function's argument (fd._FD_XMAX) set to 60. For the second set, our script finds the mean squared velocity at each energy in bins of 0.005 meV, on up to eight randomly shifted k-meshes.", "BoltzTraP2 interpolated the bands from 526 k-points that symmetry leaves distinct, and misses further points near the edges by about 1 meV. The crystal's lattice planes lie up to 11.9 Å apart, so each k-point near a band edge was put on a line of 16 across the zone, at right angles to those planes. As a check, the sums were repeated with lines of half as many, and with a Fourier series that is smoother from one line to the next, each time with other random shifts. That changes the given tables of Seebeck coefficients and conductivities by 5% or less, with a coefficient's size taken as at least 86 μV/K and at most 500.", "The highest power factor is sought among the dopings of 10¹⁷ to 10²¹ per cm³ that give the coefficient the carriers' own sign, and leave the Fermi level within 0.5 eV of the gap. At 300 K its coefficient is under 100 μV/K in size, so the carriers' own conduction of heat would leave a poor thermoelectric."]}, "run_times": {"this_property": ["r²SCAN single point, 2 runs (14 atoms): 11 s (24 k-points) and 21 s (112 k-points) on 4 vCPUs (AMD EPYC).", "r²SCAN single point with band energies (14 atoms, 24 k-points, bands at 70 k-points): 16 s on 16 vCPUs (AMD EPYC).", "r²SCAN single point with band energies (14 atoms, 24 k-points, bands at 9 k-points): 16 s on 4 vCPUs (AMD EPYC).", "r²SCAN+SOC single point with band energies, 5 runs (14 atoms, 24 k-points): from 12 s (bands at 8 k-points) to 42 s (bands at 68 k-points) on 16 vCPUs (AMD EPYC), summing to 2.5 min.", "Gaussian-process model of a hybrid's correction to the bands, 3 runs: 1 to 3 s each on 4 vCPUs, summing to 6 s.", "HSE06+SOC single point with band energies, 3 runs (14 atoms, 18 k-points, light settings): from 72 s (bands at 9 k-points) to 80 s (bands at 12 k-points) on 32 vCPUs (AMD EPYC), summing to 3.9 min.", "r²SCAN+SOC single point with band energies, 4 runs (14 atoms, 24 k-points, bands at 87 k-points): 45 s to 3.4 min each on 16 vCPUs (Intel Xeon), summing to 6.8 min.", "BoltzTraP2, band interpolation and Boltzmann transport, 3 runs (14 atoms, 12 bands): from 13 s (280 irreducible k-points) to 18 s (526 irreducible k-points) on 4 vCPUs (AMD EPYC), summing to 49 s.", "BoltzTraP2, band interpolation and search for valleys (14 atoms, 12 bands, 184 irreducible k-points): 4 s on 4 vCPUs (AMD EPYC).", "Together these used 4.7 vCPU-hours."]}}